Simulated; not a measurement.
{"formula": "CsRbPb2F6", "space_group": "Amm2", "property": "Bader charges", "method": {"name": "r²SCAN, with Bader's analysis of the density", "program": "our DFT code", "known_error": "In our tests on over 100 crystals, our DFT code's and VASP's mean charges of an element differed by 0.01 e in the median, and by about 0.3 e at most, in perchlorates, where our DFT code's match a calculation with all the electrons."}, "notes": ["A Bader charge is not an oxidation state: in a salt it's usually smaller, and in an alloy it also counts how the atoms share the space.", "Our own script averages the atoms' charges, and gives any maximum of the density on a bond between two like atoms of a non-metal or metalloid to those atoms.", "The values leave out spin–orbit coupling.", "The remaining notes are on the crystal's structure and ground state.", "Without spin–orbit coupling, the gap in r²SCAN of a halide of Tl or Pb is typically about 10% too narrow.", "With spin–orbit coupling a gap in r²SCAN is usually too narrow, so it needn't be nearer the real one than the gap without."], "caution": "The crystal's structure or ground state is in some doubt; see the notes after the results.", "values": {"mean_charges_e": {"Cs": 0.92, "Rb": 0.91, "Pb": 1.55, "F": -0.82}, "mean_basin_volumes_Å3": {"Cs": 36.1, "Rb": 28.1, "Pb": 23.4, "F": 17.4}}, "structure": {"cell": {"a": 4.765, "b": 9.243, "c": 9.927}, "sites": [["Cs", "2a", 0, 0, 0], ["Rb", "2a", 0, 0, 0.436], ["Pb", "4e", 0.5, 0.24, 0.7311], ["F", "2b", 0.5, 0, 0.2087], ["F", "2b", 0.5, 0, 0.8261], ["F", "4d", 0, 0.2375, 0.2581], ["F", "4e", 0.5, 0.198, 0.4499]], "relaxed_in": "r²SCAN", "starting_structure": "a calculated one, made by putting other elements into a structure from the Materials Project or the Crystallography Open Database and relaxing it with the learned potential PET-OMat"}, "ground_state": {"method": "r²SCAN", "program": "our DFT code", "energy_above_hull_meV_per_atom": 16, "magnetic_order": "none"}, "notes_on_the_results": {"notes": ["The remaining notes are on the crystal's structure and ground state.", "The crystal's relaxation moved far from the starting structure."]}, "run_times": {"this_property": ["Our DFT code, r²SCAN single point with Bader charges (10 atoms, 160 k-points): 33 s on 4 vCPUs (Intel Xeon)."]}}